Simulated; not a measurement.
{"title": "Ca dissolved in HfC", "series": ["Ca in conducting carbides, on a metal's site", "Guests in HfC, on the Hf site"], "method": "Plane-wave PAW DFT in our DFT code, in a neutral periodic cell of the ideal crystal, of fixed size, at 0 K, with no zero-point energy or spin–orbit coupling. The learned potentials PET-MAD-S 1.6 and PET-OMat-S 1.0 proposed starting structures, and give none of the values. r²SCAN relaxed them with quicker settings: a 2×2×2 k-mesh, a smearing of 0.2 eV, coarser grids, larger cores for a host's late metals, and plane waves that fade out around 390 eV. r²SCAN's energies are single points at those structures, on a 5×5×5 mesh (interpolated from a coarser one) with that cutoff at 390 eV and a search for lower electronic and magnetic states, and are extrapolated from a smearing of 0.1 eV to none. PBEsol, RPBE and optB86b-vdW gave single points on the coarse mesh, with spin only where r²SCAN has moments and with those structures stretched to each one's own lattice, and take r²SCAN's correction for the mesh.", "definitions": "A solution energy is that of putting one guest atom in the crystal, and is positive where that costs energy. The guest comes from face-centred cubic Ca. A removed host atom goes to a reservoir at either of two limits. Each is where the host meets that pure element (hexagonal close-packed Hf; diamond) or, if that comes first, where the other element's vacancies cost nothing. Each method has its own limits, which are named as in r²SCAN. These are outer bounds, which ignore antisites, the host's other compounds and any that the guest would form. A relaxation volume is by how much the defect would swell a free crystal, from the cell's pressure. The strain energy is roughly what that swelling would take off the solution energy, and hasn't been taken off. A route's highest saddle includes the making of any vacancy, and so is its activation energy in equilibrium, along its easiest direction. Routes and sites that aren't listed aren't compared, and may be lower.", "known_errors": "These solution energies haven't been checked against measurements. In compounds, activation energies were on average 51% off the measured ones, and 9 of 10 were too high. That misses our mark for the values. In tests, a final mesh 1.6 times as dense moved 9 solution energies by 0.03 eV on average (0.9% of their size, and 0.06 eV at most). Cells of twice the size moved 15 solution energies by 0.05 eV on average (1.4% of their size, and 0.19 eV at most). VASP in our DFT code's place moved 9 solution energies by 0.01 eV on average (0.3% of their size, and 0.03 eV at most).", "doubts": ["Some of these results are doubtful; see the notes after them."], "host": {"name": "HfC", "structure": "rock salt", "space_group": "Fm-3m (225)", "r²SCAN lattice constants, Å": [4.641, 4.641, 4.641], "r²SCAN bulk modulus, GPa": 245, "supercell": "128 sites, at least 13.13 Å from their images", "formation energy, eV per atom": {"r²SCAN": -1.14, "PBEsol": -1.0, "RPBE": -0.97, "optB86b-vdW": -1.05}, "r²SCAN mean Bader charges, e": {"Hf": 2.07, "C": -2.07}, "r²SCAN chemical potentials, in eV from the pure elements'": {"Hf-rich (where C vacancies cost nothing)": {"Hf": -0.84, "C": -1.44}, "C-rich": {"Hf": -2.28, "C": 0.0}}}, "sites": {"on the Hf site": {"solution energy, eV": {"against pure Hf": {"r²SCAN": 4.58, "PBEsol": 4.53, "RPBE": 4.43, "optB86b-vdW": 4.29}, "Hf-rich (where C vacancies cost nothing)": {"r²SCAN": 3.75, "PBEsol": 3.74, "RPBE": 3.61, "optB86b-vdW": 3.61}, "C-rich": {"r²SCAN": 2.3, "PBEsol": 2.52, "RPBE": 2.49, "optB86b-vdW": 2.19}}, "agreement": "r²SCAN, PBEsol, RPBE and optB86b-vdW put its value against pure Hf from 4.29 to 4.58 eV, a spread of 6% of r²SCAN's value.", "in r²SCAN": {"guest's nearest atoms' distances, Å": {"C": [2.42, 2.42, 2.42, 2.42, 2.42, 2.42]}, "guest's Bader charge, e": 1.3, "guest's Bader volume, Å³": 10.3, "guest's moment, μB": 0.0, "relaxation volume, Å³": 5.3, "those distances in the perfect crystal, Å": {"C": [2.32, 2.32, 2.32, 2.32, 2.32, 2.32]}, "guest's distance from the site, Å": 0.0, "largest move of a host atom, Å": 0.1, "strain energy of the fixed cell, eV": 0.01, "atoms around the guest (x y z from it, Å)": "C 0.00 0.00 2.42; C -2.42 0.00 0.00; C 0.00 -2.42 0.00; C 2.42 0.00 0.00; C 0.00 0.00 -2.42; C 0.00 2.42 0.00; Hf -2.32 0.00 2.32; Hf 2.32 -2.32 0.00; Hf 0.00 -2.32 2.32; Hf 0.00 2.32 -2.32; Hf -2.32 2.32 0.00; Hf 2.32 0.00 -2.32; Hf -2.32 0.00 -2.32; Hf -2.32 -2.32 0.00; Hf 2.32 2.32 0.00; Hf 0.00 2.32 2.32; Hf 2.32 0.00 2.32; Hf 0.00 -2.32 -2.32"}}}, "compared": {"Hf-rich (where C vacancies cost nothing)": {"each route's highest saddle over the guest on its lowest site, eV": {"by Hf vacancies": {"r²SCAN": 11.89, "PBEsol": 11.78, "RPBE": 10.78, "optB86b-vdW": 11.89}}}, "C-rich": {"each route's highest saddle over the guest on its lowest site, eV": {"by Hf vacancies": {"r²SCAN": 10.45, "PBEsol": 10.56, "RPBE": 9.66, "optB86b-vdW": 10.47}}}}, "notes_on_the_results": {"doubts": ["The route by Hf vacancies has doubts, which its own record lists."]}, "run_times": ["r²SCAN relaxation of the perfect supercell, in our DFT code (128 atoms): 133 s on 16 vCPUs (AMD EPYC).", "r²SCAN single points at the full cutoff, on the fine mesh with a search for lower electronic states, and on the coarse mesh, in our DFT code (128 atoms): 695 s on 32 vCPUs (AMD EPYC).", "single points in PBEsol, RPBE, optB86b-vdW, in our DFT code (128 atoms): 339 s on 8 vCPUs (AMD EPYC).", "relaxations of a reference crystal or molecule in each functional, in our DFT code, 8 runs (2 to 8 atoms): 4 to 20 s each on 8 vCPUs (AMD EPYC, Intel Xeon 6975P-C).", "a search for single sites' forms with the learned potential PET-OMat-S 1.0, which only proposes structures (128 atoms): 44 s on 4 vCPUs (Intel Xeon).", "r²SCAN relaxations of one site, in our DFT code (128 atoms): 183 s on 8 vCPUs (AMD EPYC 9755).", "r²SCAN single points at the full cutoff, on the fine mesh with a search for lower electronic states, and on the coarse mesh, in our DFT code (128 atoms): 44 s on one H100.", "single points in PBEsol, RPBE, optB86b-vdW, in our DFT code (128 atoms): 17 s on one H100."]}